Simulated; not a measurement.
{"formula": "Ta4AlB", "space_group": "P4/mcc", "property": "plasma frequency and Fermi velocity", "method": {"name": "r²SCAN", "program": "The DFT code and BoltzTraP2 26.3.1", "known_error": "In our tests on 28 metals, its plasma frequencies missed the measured ones by 13% in the median and were mostly too high, most of all in the magnets Fe and FeSn, at 1.7 and 2.6 times the measured."}, "notes": ["BoltzTraP2 interpolated the bands from 280 irreducible k-points. The sums over the Fermi surface are at 300 K, without spin–orbit coupling. The plasma frequency is Drude's, unscreened. All electrons are taken to have one mean free path λ, which isn't calculated. Correlations that make electrons heavier are left out."], "structure": {"cell": {"a": 6.055, "c": 5.012}, "sites": [["Ta", "8m", 0.1837, 0.3625, 0], ["Al", "2a", 0, 0, 0.25], ["B", "2c", 0.5, 0.5, 0.25]], "relaxed_in": "r²SCAN", "starting_structure": "a calculated one from the Alexandria database"}, "values": {"plasma_frequency_eV": 3.74, "rms_fermi_velocity_1e5_m_per_s": 4.34, "resistivity_times_mean_free_path_1e-16_ohm_m2": 15.9, "lowest_plasma_frequency_eV": 2.97, "highest_plasma_frequency_eV": 4.94, "resistivity_times_mean_free_path_along_best_axis_1e-16_ohm_m2": 9.78, "resistivity_times_mean_free_path_along_worst_axis_1e-16_ohm_m2": 23.2}, "ground_state": {"method": "r²SCAN", "program": "dft", "energy_above_hull_meV_per_atom": 12, "magnetic_order": "none"}, "notes_on_the_results": {"notes": ["The plasma frequency is 2.97 eV in the ab plane and 4.94 along c, with a root mean square of 3.74. On their own k-mesh, these sums have 0.44 states per eV and atom at the Fermi level.", "The resistivity times λ is 23.2 × 10⁻¹⁶ Ω m² in the ab plane and 9.78 along c, with a harmonic mean of 15.9."]}, "run_times": {"this_property": ["r²SCAN single point with band energies (12 atoms, 250 k-points, bands at 54 k-points): 20 s on 4 vCPUs (AMD EPYC).", "r²SCAN single point with band energies, 4 runs (12 atoms, 250 k-points): from 7 s (bands at 120 k-points) to 13 s (bands at 320 k-points) on 16 vCPUs (AMD EPYC), summing to 42 s.", "BoltzTraP2, band interpolation and Boltzmann transport, 3 runs (12 atoms, 5 bands): from 3 s (54 irreducible k-points) to 4 s (120 irreducible k-points) on 4 vCPUs (AMD EPYC), summing to 10 s.", "Together these used 13 vCPU-minutes."]}}